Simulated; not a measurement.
{"formula": "BaGeMoO6", "space_group": "P312", "property": "band gap under pressure", "method": {"name": "r²SCAN, from cells of slightly less and more volume with the shape and atoms relaxed, at 0 K", "program": "dft", "known_error": "In our tests of r²SCAN on nine mostly stiff crystals without moments, the gap's dE/d ln V was on average 1.0 eV from the measured one and its dE/dP 7 meV per GPa, though a soft crystal's error per GPa can be many times that."}, "notes": ["The remaining notes are on the crystal's structure and ground state.", "The gap in r²SCAN is typically 20 to 30% too narrow, by our tests."], "caution": "Some of these results are doubtful; see the notes after them.", "structure": {"cell": {"a": 5.135, "c": 5.71}, "sites": [["Ba", "1a", 0, 0, 0], ["Ge", "1d", "1/3", "2/3", 0.5], ["Mo", "1f", "2/3", "1/3", 0.5], ["O", "6l", 0.003, 0.3997, 0.3106]], "relaxed_in": "r²SCAN", "starting_structure": "a calculated one from the Alexandria database"}, "values": {"gap_slope_with_pressure_meV_per_GPa": -3.9, "gap_slope_with_log_volume_eV": 0.36, "least_direct_gap_slope_with_log_volume_eV": 0.36, "hydrostatic_bulk_modulus_GPa": 92.7}, "ground_state": {"method": "r²SCAN", "program": "dft", "energy_above_hull_meV_per_atom": 130, "band_gap_eV": 2.05, "magnetic_order": "none"}, "notes_on_the_results": {"notes": ["With 2% less and more volume (steps of 0.02 in ln V), and the shape and atoms relaxed, the pressure changes by +1.92 and −1.78 GPa, which is a bulk modulus of 92.7 GPa. Each 1% of volume changes a by 0.18% and c by 0.65%.", "The r²SCAN gap changes by −8 meV when squeezed and by +7 meV when stretched, so dE/d ln V is 0.36 eV and dE/dP is −3.9 meV per GPa.", "The gap stays direct, so the least direct gap has nearly the same slope.", "A slope of under 1 eV in the volume is within the method's error, so even its sign is unsure."]}, "run_times": {"this_property": ["r²SCAN relaxation in a fixed cell, 5 runs (9 atoms, 448 k-points): from 8 s (1 step) to 14 s (4 steps) on 16 vCPUs (Intel Xeon), summing to 56 s.", "r²SCAN single point with band energies, 3 runs (9 atoms, 81 k-points, bands at 38 k-points): 5 to 22 s each on 4 vCPUs, summing to 32 s.", "Together these used 17 vCPU-minutes."]}}